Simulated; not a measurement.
{"formula": "Fe3B", "space_group": "I-4", "property": "plasma frequency and Fermi velocity", "method": {"name": "r²SCAN", "program": "The DFT code and BoltzTraP2 26.3.1", "known_error": "In our tests on 28 metals, its plasma frequencies missed the measured ones by 13% in the median and were mostly too high, most of all in the magnets Fe and FeSn, at 1.7 and 2.6 times the measured."}, "notes": ["BoltzTraP2 interpolated the bands from 181 irreducible k-points. The sums over the Fermi surface are at 300 K, without spin–orbit coupling. The plasma frequency is Drude's, unscreened. All electrons are taken to have one mean free path λ, which isn't calculated. Correlations that make electrons heavier are left out.", "These are the figures of the magnetic order that is given, and can change much with that order.", "The remaining notes are on the crystal's structure and ground state.", "A real form can lie above another if it is made at high pressure or temperature. DFT can also misrank two forms, as r²SCAN puts rutile above anatase, and hcp Co above bcc.", "r²SCAN puts the magnetic metals Cr, Fe and Co too low in energy beside many of their compounds, so one that has been made can seem unstable, most of all where that element is among its competing phases.", "r²SCAN can give a metal moments that are too large, or that the real one lacks, and can choose the wrong order."], "caution": "The crystal's structure or ground state is in some doubt; see the notes after the results.", "values": {"plasma_frequency_eV": 3.16, "rms_fermi_velocity_1e5_m_per_s": 2.71, "resistivity_times_mean_free_path_1e-16_ohm_m2": 17.5, "lowest_plasma_frequency_eV": 3.08, "highest_plasma_frequency_eV": 3.32, "resistivity_times_mean_free_path_along_best_axis_1e-16_ohm_m2": 17.1, "resistivity_times_mean_free_path_along_worst_axis_1e-16_ohm_m2": 17.7, "spin_polarisation_of_current_percent": 75}, "structure": {"cell": {"a": 8.605, "c": 4.268}, "sites": [["Fe", "8g", 0.0212, 0.1387, 0.2357], ["Fe", "8g", 0.0861, 0.6039, 1.0018], ["Fe", "8g", 0.1829, 0.7151, 0.511], ["B", "8g", 0.0346, 0.2069, 0.7329]], "relaxed_in": "r²SCAN", "starting_structure": "a calculated one from the Materials Project"}, "ground_state": {"method": "r²SCAN", "program": "dft", "energy_above_hull_meV_per_atom": 38, "magnetic_order": "ferromagnetic"}, "notes_on_the_results": {"notes": ["The plasma frequency is 3.08 eV in the ab plane and 3.32 along c, with a root mean square of 3.16.", "The resistivity times λ is 17.7 × 10⁻¹⁶ Ω m² in the ab plane and 17.1 along c, with a harmonic mean of 17.5.", "The mean plasma frequency is 2.96 eV for the majority spin and 1.11 eV for the minority spin, which add in squares. In these sums the two spins have 0.16 and 0.35 states per eV and atom, with root-mean-square velocities of 4.51 and 1.15 × 10⁵ m/s. With one relaxation time, the current's spin polarisation is 75%, in favour of the majority spin.", "The remaining notes are on the crystal's structure and ground state.", "Another structure of this formula, one from the Materials Project in space group Pnma, lies 16 meV per atom below the crystal."]}, "run_times": {"this_property": ["r²SCAN single point with band energies, 4 runs (16 atoms, 648 k-points, spin-polarised): from 83 s (bands at 96 k-points) to 2.4 min (bands at 160 k-points) on 16 vCPUs (AMD EPYC), summing to 7.1 min.", "BoltzTraP2, band interpolation and Boltzmann transport, 2 runs (16 atoms, 16 bands): 7 s (96 irreducible k-points) and 8 s (181 irreducible k-points) on 4 vCPUs (AMD EPYC).", "Together these used 1.9 vCPU-hours."]}}